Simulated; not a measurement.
{"formula": "Ag2ScInO4", "space_group": "P-3m1", "property": "point defect", "of": {"defect": "Sc on In's site"}, "method": {"name": "DD-RSH-CAM supercell at one k-point, with the atoms held where r²SCAN left them after a search in PBEsol, and corrected for its size", "program": "VASP 6.6.1, with our DFT code for the band gap and the permittivities, and pydefect 0.10.1 for the correction"}, "notes": ["Charges from +2 to −2 were calculated, in a supercell of 72 atoms whose images lie 9.7 Å apart. There, at one mean-value k-point, away from Γ, VASP relaxed 14 defect structures with PBEsol, and then, with r²SCAN, the best at each charge that the defect held. A relaxation stops, often at its first step in the second functional, once it is predicted to gain under 4 meV more in the first or 8 meV in the second, and that gain is counted. One that runs out of steps may have up to 50 meV left. The size correction (after Kumagai and Oba) uses a static permittivity of 7.9 to 11.8 by axis.", "Where Sc has a partly filled d or f shell, its levels are less sure, since its structures and spins come from semilocal functionals, and a hybrid too can misplace such a shell.", "An electron that might trap itself beside it wasn't sought. Only the nearest neighbours are listed, so longer bonds may be left out.", "In our tests on nine oxides of Zn, Cd or main-group metals, DD-RSH-CAM's gap was always wider than the measured one, by 0.7 eV on average. So this gap may be too wide, and levels may lie nearer one edge or both than is given.", "The remaining notes are on the crystal's structure and ground state.", "r²SCAN puts Cu's and Ag's filled d levels too high, so such a compound's gap is typically 0.8 to 1.5 eV too narrow, and can close."], "structure": {"cell": {"a": 3.243, "c": 12.524}, "sites": [["Ag", "2d", "1/3", "2/3", 0.246], ["Sc", "1a", 0, 0, 0], ["In", "1b", 0, 0, 0.5], ["O", "2d", "1/3", "2/3", 0.0805], ["O", "2d", "1/3", "2/3", 0.4126]], "relaxed_in": "r²SCAN", "starting_structure": "a calculated one from the Open Quantum Materials Database"}, "values": {"host_band_gap_eV": 2.92, "stable_charges": [0], "transition_levels": []}, "ground_state": {"method": "r²SCAN", "program": "our DFT code", "energy_above_hull_meV_per_atom": 3, "magnetic_order": "none"}, "notes_on_the_results": {"notes": ["VASP then ran DD-RSH-CAM on one of the defect's structures and on the perfect cell, with the atoms held. Those are the states that were stable in r²SCAN or might become so, with any other spin that lay lowest in PBEsol but that neither of the two could hold, and the hybrid hasn't tested any other charge. The valence-band top is the perfect cell's highest level, moved by r²SCAN's step from its k-point to the true top, and the gap of 2.9 eV is DD-RSH-CAM's by our DFT code. DD-RSH-CAM's share of exact exchange falls from 100% at short range to 19% at long range, which is the inverse of the crystal's electronic permittivity, and is half way between at 0.3 Å.", "The defect is neutral at every Fermi level, with no level found in the gap. No positive state was found to be stable in the gap. No negative state was found to be stable in the gap.", "Counting from the valence-band top, the study from r²SCAN's energies, in HSE06's gap of 2.2 eV, has no level in the gap.", "At a charge of 0, it has 6 O at 2.13 Å, where In had 6 O at 2.17 Å."], "on_the_method": {"known_error": "This sort of defect wasn't checked systematically, but donors' levels deeper than 0.1 eV were 0.4 eV from measured ones on average, and anion vacancies' 0.2 eV."}}, "run_times": {"this_property": ["Our DFT code, r²SCAN DFPT permittivity and Born charges with their ground state (8 atoms, 225 k-points, further k-points of its own for the field's response): 12 s on 16 vCPUs (AMD EPYC).", "Our DFT code, RPA@r²SCAN dielectric matrix at one q-point with its ground state (8 atoms, 9 k-points, 1,024 empty bands, 150 eV screening cutoff): 6 s on 16 vCPUs (AMD EPYC).", "Our DFT code, DD-RSH-CAM single point (8 atoms, 225 k-points): 98 s on 16 vCPUs (Intel Xeon).", "Our DFT code, DD-RSH-CAM's screened stand-in single point with band energies (8 atoms, 225 k-points, bands at 2 k-points): 94 s on 16 vCPUs (Intel Xeon).", "Our DFT code, r²SCAN single point (8 atoms, 98 k-points): 7 s on 4 vCPUs (Intel Xeon).", "Our DFT code, HSE06 single point with band energies (8 atoms, 225 k-points, bands at 2 k-points): 63 s on 16 vCPUs (AMD EPYC).", "Our DFT code, r²SCAN single point with band energies (8 atoms, 225 k-points, bands at 4 k-points): 7 s on 4 vCPUs (Intel Xeon).", "Our DFT code, r²SCAN DFPT Γ-point phonons, permittivity and Born charges with their ground state (8 atoms, 225 k-points, further k-points of its own for the field's response): 25 s on 16 vCPUs (AMD EPYC).", "pydefect, finite-size charge corrections, 11 runs: 2 to 3 s each on 4 vCPUs (Intel Xeon), summing to 23 s.", "Its runs, timed or not, include those on the perfect crystal, and the semilocal search for the defect's structures."]}}